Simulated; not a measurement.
{"formula": "Co3Ge2Si", "space_group": "P1", "property": "orbital make-up of the electronic states", "method": {"name": "r²SCAN, with Löwdin's projections of the states", "program": "our DFT code", "known_error": "In our tests on 61 crystals, our DFT code and VASP agreed within 0.05 eV on a centre and 1 point on a share nine times in ten, but another choice of orbitals often changes a share by 10 to 60% of itself, and typically moves a centre by 0.1 eV, or by 0.3 for an early metal's d and 0.7 for a metal's p."}, "notes": ["Our DFT code projects the states on free atoms' orbitals, made orthogonal by Löwdin's method, and our own script averages over energy, so counts and shares are approximate.", "A shell's centre is the mean energy of the middle 80% of its filled states, over all its element's atoms, and its marks are the means around their 10% and 90% points. Its count includes its share of the bonds, so a formally empty shell has one too.", "Energies are from the Fermi level, and states are counted down to −12 eV, or −17 for Ge 4s, Ge 4p and Si 3p. A shell may have gaps between its marks, so its centre is a mean and needn't be a level. Weight in a distant band can pull a mark far out, and the centre too.", "Densities of states are of both spins, and are converged to about 5%, except beside narrow peaks and in dips. Those at the Fermi level are averaged over about 0.1 eV, so beside a steep edge they take in its tail.", "The rest of the states lies in shells that aren't named, such as most elements' outer s, or in no orbital, as between the atoms. Most metals' empty p shells aren't projected on, so their neighbours' counts and shares take in part of that weight.", "The remaining notes are on the crystal's structure and ground state.", "r²SCAN puts the magnetic metals Cr, Fe and Co too low in energy beside many of their compounds, so one that has been made can seem unstable, most of all where that element is among its competing phases."], "values": {"filled_shells": {"Co 3d": {"electrons_per_atom": 8.1, "centre_eV": -1.96, "lower_mark_eV": -4.2, "upper_mark_eV": -0.5}, "Ge 4s": {"electrons_per_atom": 1.4, "centre_eV": -9.76, "lower_mark_eV": -13.0, "upper_mark_eV": -4.3}, "Ge 4p": {"electrons_per_atom": 2.8, "centre_eV": -5.11, "lower_mark_eV": -10.1, "upper_mark_eV": -2.0}, "Si 3p": {"electrons_per_atom": 2.8, "centre_eV": -5.05, "lower_mark_eV": -10.1, "upper_mark_eV": -2.0}}, "states_at_the_fermi_level_per_eV_per_atom": 0.2, "mean_states_per_eV_per_atom_in_ranges_from_the_fermi_level": {"−1.5 to 0 eV": 1.18, "−0.3 to 0 eV": 0.95, "0 to 0.3 eV": 0.12, "0 to 1.5 eV": 0.35}, "shares_at_the_fermi_level_percent": {"Co 3d": 85, "Ge 4p": 7, "Si 3p": 3, "Ge 4s": 1, "the rest": 3}, "states_at_the_fermi_level_per_eV_per_atom_of_its_element": {"Co 3d": 0.34, "Ge 4s": 0.008, "Ge 4p": 0.043, "Si 3p": 0.042}}, "structure": {"cell": {"a": 4.512, "b": 4.517, "c": 13.544, "alpha": 90.41, "beta": 90.2, "gamma": 90.21}, "sites": [["Co", "1a", 0, 0, 0], ["Co", "1a", 0.0009, 0.0015, 0.6627], ["Co", "1a", 0.2785, 0.5075, 0.0699], ["Co", "1a", 0.2855, 0.5025, 0.3997], ["Co", "1a", 0.283, 0.504, 0.7352], ["Co", "1a", 0.4968, 0.7867, 0.9035], ["Co", "1a", 0.499, 0.7852, 0.5683], ["Co", "1a", 0.5016, 0.7868, 0.2318], ["Co", "1a", 0.7739, 0.2745, 0.4909], ["Co", "1a", 0.7726, 0.2762, 0.8271], ["Co", "1a", 0.7797, 0.2755, 0.1604], ["Co", "1a", 1.0015, 0.9949, 0.3258], ["Ge", "1a", 0.2975, 0.2973, 0.2268], ["Ge", "1a", 0.2973, 0.2974, 0.8962], ["Ge", "1a", 0.2996, 0.2967, 0.5605], ["Ge", "1a", 0.7935, 0.4849, 0.0036], ["Ge", "1a", 0.7949, 0.4821, 0.6683], ["Ge", "1a", 0.7978, 0.4816, 0.3322], ["Ge", "1a", 0.9796, 0.8005, 0.4989], ["Ge", "1a", 0.9782, 0.8025, 0.8347], ["Si", "1a", 0.4794, 0.9794, 0.3924], ["Si", "1a", 0.4776, 0.9814, 0.728], ["Si", "1a", 0.4793, 0.978, 0.0639], ["Si", "1a", 0.9801, 0.8046, 0.166]], "relaxed_in": "r²SCAN", "starting_structure": "a calculated one from the Materials Project"}, "ground_state": {"method": "r²SCAN", "program": "our DFT code", "energy_above_hull_meV_per_atom": 79, "magnetic_order": "none"}, "notes_on_the_results": {"notes": ["Within 1.5 eV of the Fermi level the density of states, per eV and atom and averaged over about 0.1 eV, is highest (1.64) at −1.20 eV. Within 1.5 eV of the Fermi level it is lowest (0.12) at +0.15 eV."]}, "run_times": {"this_property": ["Our DFT code, r²SCAN single point with density of states (24 atoms, 192 k-points, 1,125-point k-mesh for the density of states): 9.8 min on 16 vCPUs (AMD EPYC)."]}}